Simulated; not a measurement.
{"formula": "BaAgTe2S4", "space_group": "I-42m", "property": "optical response and colour of a metal", "method": {"name": "r²SCAN+rVV10", "program": "dft", "known_error": "In our tests on 21 metals, its reflectance near 633 nm missed the measured one by 4 percentage points in the median, but by 19 to 28 in copper, TiN and AuAl₂, and in an earlier test by 38 in VN."}, "notes": ["The spectrum is that of independent particles, without local fields or spin–orbit coupling. The free electrons' damping isn't calculated, but taken as 0.1 eV. The transitions between bands are smeared by 0.1 eV, and their lifetimes, which would smooth peaks and dips, are left out.", "A reflectance is a flat surface's at normal incidence, and the colour is that of its mirror reflection in daylight. They and ε are means over polarisations. The film is free-standing and has that mean ε, and the sunlight is AM1.5G. The sphere is far smaller than the wavelength, and a value for a range is a mean over photon energy.", "The lowest plasmon is taken as the first energy at which ε₁ rises through zero with an ε₂ under 2, or under 5 if that zero is sharp. The strongest peak of energy loss can lie far higher. Over 8 eV ε₁ often grazes zero, so the plasmon can be many eV wide, and another zero could have counted. Its energy hasn't been tested against measurement."], "structure": {"cell": {"a": 7.23, "c": 7.657}, "sites": [["Ag", "2a", 0, 0, 0], ["Ba", "2b", 0, 0, 0.5], ["Te", "4d", 0, 0.5, 0.25], ["S", "8i", 0.209, 0.209, 0.1841]], "relaxed_in": "r²SCAN+rVV10", "starting_structure": "a calculated one from the Alexandria database"}, "values": {"unscreened_plasma_energy_of_free_electrons_eV": 3.04, "least_unscreened_plasma_energy_over_polarisations_eV": 2.82, "polarisation_of_plasmon_and_onset": "across c", "lowest_plasmon_eV": 14.7, "interband_onset_eV": null, "reflectance_percent": {"450 nm": 36, "550 nm": 40, "633 nm": 45, "650 nm": 45}, "permittivity_at_633_nm": {"ε1": -2.9, "ε2": 8.9}, "interband_ε2": {"0.5 eV": 33, "0.75 eV": 46, "1 eV": 55, "1.25 eV": 22, "1.5 eV": 12, "2 eV": 8.8, "3 eV": 4.4, "5 eV": 6.2}, "plasmonic_quality_−ε1/ε2_at_633_nm": 0.33, "colour_CIELAB": {"L*": 70, "a*": 3, "b*": 7, "C*": 7}, "sunlight_absorbed_by_an_opaque_piece_percent": 51, "daylight_through_a_10_nm_film_percent": 48, "width_of_hyperbolic_range_eV": 0.0, "absorption_of_a_small_sphere_in_water_um2_per_um3": {"400 to 700 nm": 24, "700 to 1350 nm": 8.1}, "mean_interband_ε2_from_800_to_2500_nm": 35}, "ground_state": {"method": "r²SCAN+rVV10", "program": "dft", "energy_above_hull_meV_per_atom": 84, "magnetic_order": "none"}, "notes_on_the_results": {"notes": ["The free electrons' plasma energy is 3.04 eV (3.1 across c and 2.8 along c). The plasmon is given for light polarised across c, where the crystal conducts best. That polarisation's ε₁ first rises through zero at 0.37 eV, but with an ε₂ of 57 that is too damped to count as a plasmon. The lowest zero that is sharp, or has little loss, is the plasmon at 14.70 eV.", "Up to 8 eV, the mean ε₂ of the transitions between bands has local peaks of 55 at 0.9 eV, 6.2 at 3.9 eV and 6.3 at 5.0 eV. For light polarised across c, the ε₂ of the transitions between bands is already over 1 at 0.3 eV, the lowest energy that is looked at, so no onset is given. A clear window, in which it stays under 1 just above the plasmon, is looked for only where the plasmon lies under 5 eV.", "At 633 nm, by axis, ε is −6.1 + 12i across c and 3.5 + 3.4i along c. Depending on the polarisation, it reflects 58% across c and 18% along c, a contrast of 40 points.", "Between 0.5 and 5 eV, a small sphere of it in water absorbs with its most prominent peak at 2.97 eV, where its cross-section for each volume is 35 μm² per μm³ and ε is −1.7 + 6.1i for the polarisation that absorbs most. The sphere's plasmon needs ε₁ near −3.5 and a small ε₂.", "From 5.04 eV to 7.43 eV, ε₁ is negative for one polarisation and positive for another, and that is the widest of several such stretches. But to count as hyperbolic it has to be larger in size than ε₂ in both, and no such range is 0.05 eV wide. Within that stretch it comes nearest at 6.36 eV, where ε is −1.1 + 4.9i across c and 4.6 + 5.7i along c."]}, "run_times": {"this_property": ["r²SCAN+rVV10 single point with independent-particle optics (8 atoms, 7×7×7 k-mesh, 104 bands, k·p interpolation between the k-points): 98 s on 4 vCPUs (AMD EPYC)."]}}